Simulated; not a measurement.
{"formula": "CsInSnCl6", "space_group": "P312", "property": "spin–orbit splittings at the band edges", "method": {"name": "r²SCAN with spin–orbit coupling", "program": "dft", "known_error": "In our tests on 11 semiconductors with no atom heavier than tellurium, r²SCAN's split-off energies were typically 5% under the measured ones (in Carrier and Wei, arXiv:cond-mat/0403409), while its gaps are usually too narrow, and its spin splittings have had only one test against measurement (Sakano et al., arXiv:1205.3005)."}, "notes": ["The bands, and so the gap, were made self-consistent with spin–orbit coupling, with no atom moved.", "Coordinates of k are in the reciprocal axes of the conventional cell.", "The remaining notes are on the crystal's structure and ground state.", "The gap of a halide in r²SCAN+rVV10 is typically 25 to 35% too narrow, by our tests."], "values": {"r²SCAN_gap_without_the_coupling_eV": 3.16, "r²SCAN_gap_with_the_coupling_eV": 3.15, "valence_top_at": "near k = (0.67, −0.33, 0.33)", "conduction_bottom_at": "Γ", "valence_spin_splitting_meV": 12, "conduction_spin_splitting_meV": 0, "conduction_spin_splitting_coefficient_α_eV_Å": "under 0.05"}, "structure": {"cell": {"a": 7.057, "c": 7.396}, "sites": [["Cs", "1a", 0, 0, 0], ["In", "1d", "1/3", "2/3", 0.5], ["Sn", "1f", "2/3", "1/3", 0.5], ["Cl", "6l", 0.033, 0.3869, 0.299]], "relaxed_in": "r²SCAN+rVV10", "starting_structure": "a calculated one from the Alexandria database"}, "ground_state": {"method": "r²SCAN+rVV10", "program": "dft", "energy_above_hull_meV_per_atom": 67, "magnetic_order": "none"}, "notes_on_the_results": {"notes": ["Without the coupling, neither edge is a threefold level that lies clear of the other bands, so no split-off energy is given.", "Spins at the valence edge: the band's two branches lie 12 meV apart, with their spins along [0 0 1]. The edge is a valley away from the k-points at which time reversal makes them meet, so it has no linear coefficient.", "Spins at the conduction edge: the band's two branches lie within 1 meV of each other. Near Γ they have no splitting that is linear in k, or one with a coefficient under 0.05 eV Å. The fit gives about 0.009, which is too small to be resolved here."]}, "run_times": {"this_property": ["r²SCAN single point, 2 runs (9 atoms): 9 s (48 k-points) and 13 s (150 k-points) on 4 vCPUs (AMD EPYC).", "r²SCAN single point with band energies, 3 runs (9 atoms, 48 k-points): from 10 s (bands at 19 k-points) to 26 s (bands at 34 k-points) on 4 vCPUs, summing to 53 s.", "r²SCAN+SOC single point with band energies (9 atoms, 48 k-points, with a search for the band edges over many further k-points): 15 s on 16 vCPUs (AMD EPYC).", "Together these used 9.0 vCPU-minutes."]}}